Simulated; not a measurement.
{"formula": "MnAl2O4", "space_group": "Fd-3m", "property": "the elastic constants, and the bulk, shear and Young's moduli", "method": {"name": "small strains, starting from the crystal as relaxed in PBE+U (U = 3.9 eV on Mn)", "program": "our DFT code", "run_in": "PBE+U", "as_run": ["Our DFT code strained the relaxed crystal, in PBE+U."], "in_general": "The cell is strained slightly along each independent direction, its atoms are relaxed, and the elastic constants are read from the stresses, in the ground state's own method and magnetic order. The moduli are Hill's means for a dense polycrystal at 0 K. They say how a perfect crystal gives at first, and nothing of when it yields or breaks. Our DFT code, VASP or ABINIT gives the forces and stresses, and our own scripts fit the constants to them. Outside our DFT code they also relax the atoms, and they correct VASP's stress for its cutoff."}, "notes": ["Our DFT code strained the relaxed crystal, in PBE+U."], "structure": {"origin_choice": 2, "cell": {"a": 8.302}, "sites": [["Mn", "8a", 0.125, 0.125, 0.125], ["Al", "16d", 0.5, 0.5, 0.5], ["O", "32e", 0.2666, 0.2666, 0.2666]], "relaxed_in": "PBE+U (U = 3.9 eV on Mn)", "starting_structure": "a calculated one from the Materials Project"}, "values": {"bulk_modulus_in_GPa": 178, "shear_modulus_in_GPa": 79, "Young's_modulus_in_GPa": 206}, "notes_on_the_results": {"notes": ["Elastic constants in GPa (atoms relaxed under strains of about 1%): C₁₁ = 244, C₁₂ = 144, C₄₄ = 107.", "A polycrystal, by Hill's mean: bulk modulus 178 GPa, shear modulus 78.9 GPa, Young's modulus 206 GPa, Poisson's ratio 0.31."]}, "run_times": {"this_calculation": ["Our DFT code, PBE+U relaxation in a fixed cell for the elastic constants, 2 runs (14 atoms, 5×5×5 k-mesh, spin-polarised, 3 steps): 7 to 26 s each on 16 vCPUs.", "Our DFT code, PBE+U relaxation in a fixed cell for the elastic constants (14 atoms, 5×5×5 k-mesh, spin-polarised, 1 step): 6 s on 4 vCPUs (AMD EPYC).", "Together these used 9.2 vCPU-minutes."]}}